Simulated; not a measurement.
{"formula": "Cs2Tl3InI6", "space_group": "C2/m", "property": "orbital make-up of the electronic states", "method": {"name": "r²SCAN+rVV10, with Löwdin's projections of the states", "program": "our DFT code", "known_error": "In our tests on 61 crystals, our DFT code and VASP agreed within 0.05 eV on a centre and 1 point on a share nine times in ten, but another choice of orbitals often changes a share by 10 to 60% of itself, and typically moves a centre by 0.1 eV, or by 0.3 for an early metal's d and 0.7 for a metal's p."}, "notes": ["Our DFT code projects the states on free atoms' orbitals, made orthogonal by Löwdin's method, and our own script averages over energy, so counts and shares are approximate.", "A shell's centre is the mean energy of the middle 80% of its filled states, over all its element's atoms, and its marks are the means around their 10% and 90% points. Its count includes its share of the bonds, so a formally empty shell has one too.", "Energies are from the valence-band top, and states are counted down to −17 eV. A shell may have gaps between its marks, so its centre is a mean and needn't be a level. Weight in a distant band can pull a mark far out, and the centre too.", "The shares of the highest filled and the lowest empty state are means over any states that are degenerate with them. Those within 0.3 eV can differ, since a flatter band nearby can outweigh that state.", "The rest of the states lies in shells that aren't named, such as most elements' outer s, or in no orbital, as between the atoms. Most metals' empty p shells aren't projected on, so their neighbours' counts and shares take in part of that weight.", "The empty d shell of Cs isn't projected on, so the other atoms' shares take in part of that weight.", "These states are calculated without spin–orbit coupling, which would split Cs 5p, I 5p, In 5p and Tl 6p.", "The remaining notes are on the crystal's structure and ground state.", "Without spin–orbit coupling, the gap in r²SCAN+rVV10 of a halide of Tl or Pb is typically about 10% too narrow.", "With spin–orbit coupling a gap in r²SCAN+rVV10 is usually too narrow, so it needn't be nearer the real one than the gap without."], "structure": {"cell": {"a": 22.113, "b": 5.053, "c": 10.228, "beta": 103.18}, "sites": [["Cs", "4i", 0.3361, 0, 0.1728], ["Tl", "2a", 0, 0, 0], ["Tl", "4i", 0.3299, 0, 0.6656], ["In", "2c", 0, 0, 0.5], ["I", "4i", 0.1608, 0, 0.0958], ["I", "4i", 0.1622, 0, 0.5592], ["I", "4i", 0.4909, 0, 0.7435]], "relaxed_in": "r²SCAN+rVV10", "starting_structure": "a calculated one from the Alexandria database"}, "values": {"filled_shells": {"Cs 5p": {"electrons_per_atom": 6.0, "centre_eV": -7.93, "lower_mark_eV": -8.0, "upper_mark_eV": -7.9}, "Tl 6s": {"electrons_per_atom": 2.0, "centre_eV": -4.24, "lower_mark_eV": -5.0, "upper_mark_eV": -0.7}, "Tl 6p": {"electrons_per_atom": 0.9, "centre_eV": null, "lower_mark_eV": null, "upper_mark_eV": -1.4}, "In 5s": {"electrons_per_atom": 2.0, "centre_eV": -2.73, "lower_mark_eV": -3.9, "upper_mark_eV": -0.2}, "In 5p": {"electrons_per_atom": 0.9, "centre_eV": null, "lower_mark_eV": null, "upper_mark_eV": -1.3}, "I 5p": {"electrons_per_atom": 5.4, "centre_eV": -1.61, "lower_mark_eV": -3.0, "upper_mark_eV": -0.8}}, "shares_within_0.3_eV_of_the_valence_band_top_percent": {"I 5p": 60, "In 5s": 28, "Tl 6s": 6, "Tl 6p": 3, "the rest": 2}, "shares_within_0.3_eV_of_the_conduction_band_bottom_percent": {"Tl 6p": 43, "In 5p": 38, "I 5p": 4, "the rest": 14}, "shares_of_the_highest_filled_state_percent": {"I 5p": 62, "In 5s": 28, "Tl 6s": 8, "Tl 6p": 1, "the rest": 2}, "shares_of_the_lowest_empty_state_percent": {"Tl 6p": 45, "In 5p": 39, "I 5p": 2, "the rest": 13}}, "ground_state": {"method": "r²SCAN+rVV10", "program": "our DFT code", "energy_above_hull_meV_per_atom": 52, "magnetic_order": "none"}, "notes_on_the_results": {"notes": ["Part of Tl 6p lies far down, among the s bands, which pull its lower mark down to −11.9 eV, and can pull its centre too, which comes out at −3.35 eV, so neither is given as a value.", "Part of In 5p lies far down, among the s bands, which pull its lower mark down to −11.7 eV, and can pull its centre too, which comes out at −2.98 eV, so neither is given as a value.", "The highest energy at which Cs 5p holds most of the states is −7.83 eV, and the next band begins 2.80 eV above that."]}, "run_times": {"this_property": ["Our DFT code, r²SCAN+rVV10 single point with density of states (12 atoms, 75 k-points, 726-point k-mesh for the density of states): 44 s on 16 vCPUs (AMD EPYC)."]}}